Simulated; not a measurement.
{"material": "Pm-3m TaIr₃(110) on Pm-3m LaSn₃(110)", "family": "joints between two conductors", "design": {"substrate": "LaSn3", "film": "TaIr3", "fit": 1}, "method": "One abrupt interface between two stoichiometric slabs in vacuum, at 0 K, with the film strained to the substrate. Indices are on the axes of each space group's standard setting. Each crystal was relaxed beforehand in r²SCAN+rVV10 in VASP. The learned potential PET-MAD ranked its faces and endings, and with D3 chose the arrangement, and but for magnetic metals and some other magnets set the film's thinning and inner displacements and each slab's far face, which DFT holds as they are. r²SCAN+rVV10 in our DFT code (PAW, 480 eV, dipole correction) relaxed up to 6 Å on each side of the interface, and the same atoms of each slab alone, for up to three pairs of endings. The values are those of the pair with the highest work of separation less the cost of its two cuts, which is the potential's less what the bare slabs gain in DFT.", "check_against_measurements": {"summary": "The works were compared with published values for 30 pairs. The 6 pairs of solid elements, whose values rest on estimated surface energies, were 0.27 J/m² off (root mean square), but the 24 of a metal on a carbide, nitride or boride, mostly measured as liquid drops and then raised by 28% (the median by which the solid metals' calculated surface energies exceed their liquids' measured surface tensions), were 1.3 J/m² too high on average, and their differences hardly beat predicting none (1.15 against 1.26 J/m²). The work functions of 41 faces, nearly all of elements, were 0.31 eV off, and 0.11 eV too low on average. Works between other compounds, and the distance, are unchecked. About a fifth of the library was added after this comparison: most of its magnets, ordered alloys and semimetals, every crystal of over 24 atoms, and those with Pr, Nd or a noble gas.", "properties": {"work of separation": {"bar": "missed, with an error in a change of 1.18 J/m², against a bar of 0.45 and 1.44 for predicting no change", "least_change_taken_as_resolved": "1.45 J/m²"}, "contact potential": {"bar": "missed, with an error in a change of 0.41 eV, against a bar of 0.30 and 0.82 for predicting no change", "least_change_taken_as_resolved": "0.45 eV"}}}, "warnings": ["Nothing tests how far the two crystals would react in time, or whether this interface could be grown. Other faces, endings or oxygen contents can give very different values."], "caution": "Some of these results are doubtful; see the notes after them.", "substrate": {"formula": "LaSn3", "space_group": "Pm-3m", "lattice_lengths_A": [4.781, 4.781, 4.781], "face": "(110)", "cells_in_the_ending": 1, "outer_planes_before_relaxing": "Sn, LaSn at 1.7 Å (the cut goes through a plane of Sn₂, and leaves it partly filled, with Sn)", "on_the_relaxed_bare_face": "each element's outermost atom lies at a depth of 0.0 Å for Sn and 1.5 Å for La", "bare_work_function_eV": 4.15}, "film": {"formula": "TaIr3", "space_group": "Pm-3m", "lattice_lengths_A": [3.886, 3.886, 3.886], "face": "(110)", "cells_in_the_ending": 1, "outer_planes_before_relaxing": "Ir₂, TaIr at 1.4 Å, Ir₂ at 2.7 Å", "on_the_relaxed_bare_face": "each element's outermost atom lies at a depth of 0.0 Å for Ir and 1.2 Å for Ta", "note": "The lattice lengths are the unstrained crystal's, and the bare levels the strained film's.", "bare_work_function_eV": 4.57}, "fit": "3 cells of TaIr₃(110) on 2 of LaSn₃(110), with [1-11] along [1-10], in 64.7 Å² and 92 atoms; the film is strained by +0.5% and +0.5% in the plane and +0.0% along its normal", "values": {"work_of_separation_J_per_m2": 3.55, "shortest_distance_across_A": 2.61, "contact_potential_eV": 0.42}, "standard_errors": {"work_of_separation_J_per_m2": 0.07, "contact_potential_eV": 0.03}, "definitions": {"work_of_separation_J_per_m2": "The energy to part the interface into two relaxed slabs, with the film still strained.", "shortest_distance_across_A": "The shortest distance between an atom of the substrate and one of the film.", "contact_potential_eV": "The film's work function less the substrate's, on the bare faces that join.", "standard_errors": "Rough allowances for tied endings, a field in a slab, charge in r²SCAN's bands or a semimetal's gap on the k-mesh. They aren't statistical, and leave out the method's own error."}, "search": ["the learned potential PET-MAD, with D3's dispersion, relaxed 48 placings of 6 pairs of endings, and has a work of separation of 3.52 J/m² for this one", "LaSn₃ ends, before relaxing and in one cell of its face, in Sn, LaSn at 1.7 Å (the cut goes through a plane of Sn₂, and leaves it partly filled, with Sn)", "TaIr₃ ends, before relaxing and in one cell of its face, in Ir₂, TaIr at 1.4 Å, Ir₂ at 2.7 Å"], "other_endings": ["in the same DFT with LaSn₃ ending in Sn₂, LaSn at 1.7 Å, which ranks 0.11 J/m² behind: contact potential +0.35 eV and work of separation 3.42 J/m², with a bare work function of 4.22 eV for LaSn₃ and Ir–Sn nearest across (its joined cell's furthest atom, of Sn, moved 0.97 Å)", "in the same DFT with LaSn₃ ending in LaSn, Sn₂ at 1.7 Å, which ranks 0.38 J/m² behind: contact potential +1.23 eV and work of separation 3.14 J/m², with a bare work function of 3.34 eV for LaSn₃ and Ir–Sn nearest across (its joined cell's furthest atom, of Sn, moved 2.02 Å; less sure, for a rearranged joined cell)", "another pair of endings ties with the first, in this ranking or in the potential's alone, so its values could have come first"], "bonding": "shortest distance across 2.61 Å (Ir–Sn, the film's atom first); contacts within 1.17 times their covalent radii and 0.7 Å of both atoms' shortest: Ir–Sn 23.2 per nm² at 2.61–2.94 Å, Ta–Sn 3.1 per nm² at 2.83–2.94 Å, Ir–La 6.2 per nm² at 2.99–3.22 Å, Ta–La 1.5 per nm² at 3.68 Å", "structure": {"cell_A": [[0.0, 6.762, 0.0], [-9.562, 0.0, 0.0], [0.0, 0.0, 40.32]], "symbols": "Sn La Sn Sn Sn La Sn Sn Sn La Sn Sn Sn La Sn Sn Sn La Sn Sn Sn La Sn Sn Sn La Sn Sn Sn La Sn Sn Ta Ir Ir Ir Ta Ir Ir Ir Ta Ir Ir Ir Ta Ir Ir Ir Ta Ir Ir Ir Ta Ir Ir Ir Ta Ir Ir Ir Ta Ir Ir Ir Ta Ir Ir Ir Ta Ir Ir Ir Ta Ir Ir Ir Ta Ir Ir Ir Ta Ir Ir Ir Ta Ir Ir Ir Ta Ir Ir Ir", "substrate_atoms": 32, "positions_from_the_learned_potential_A": [[-2.42, 1.55, 7.08], [-4.79, 3.38, 8.63], [-4.81, 6.72, 8.11], [-2.39, 5.01, 10.31], [-2.39, 1.44, 10.06], [-4.78, 0.04, 11.91], [-4.79, 3.39, 11.86], [-2.39, 1.69, 13.51], [-2.39, 5.07, 13.51], [-4.74, 3.46, 15.16], [-4.83, 0.09, 15.21], [-2.37, 5.23, 16.76], [-2.44, 1.62, 16.81], [-5.02, 6.72, 18.56], [-3.86, 2.63, 19.46], [-2.24, 5.11, 19.7], [-7.2, 1.55, 7.08], [-0.01, 3.38, 8.63], [-0.03, 6.72, 8.11], [-7.18, 5.01, 10.31], [-7.17, 1.44, 10.06], [-0.0, 0.04, 11.91], [-0.01, 3.39, 11.86], [-7.17, 1.69, 13.51], [-7.17, 5.07, 13.51], [-0.05, 3.42, 15.19], [-9.54, 0.05, 15.24], [-7.19, 5.07, 16.69], [-7.15, 1.84, 16.83], [-9.37, 0.13, 18.64], [-0.12, 3.28, 18.67], [-7.02, 4.52, 19.58], [-6.99, 4.78, 33.21], [-8.59, 2.52, 33.24], [-7.8, 0.25, 32.07], [-9.37, 4.79, 32.07], [-8.59, 2.52, 30.63], [-7.0, 4.78, 30.63], [-9.38, 4.77, 29.25], [-7.79, 0.27, 29.25], [-6.99, 4.78, 27.87], [-8.59, 2.52, 27.87], [-7.79, 0.27, 26.5], [-9.38, 4.78, 26.5], [-8.6, 2.53, 25.08], [-7.0, 4.77, 25.14], [-9.39, 4.78, 23.75], [-7.8, 0.27, 23.78], [-7.0, 4.77, 22.43], [-8.58, 2.49, 22.37], [-7.72, 0.24, 21.04], [-9.37, 4.75, 21.01], [-0.62, 0.27, 33.21], [-2.21, 4.77, 33.24], [-1.43, 2.51, 32.07], [-3.0, 0.28, 32.07], [-2.21, 4.78, 30.63], [-0.62, 0.27, 30.63], [-3.01, 0.27, 29.25], [-1.41, 2.52, 29.25], [-0.62, 0.27, 27.87], [-2.22, 4.78, 27.87], [-1.42, 2.52, 26.5], [-3.01, 0.27, 26.5], [-2.2, 4.78, 25.13], [-0.62, 0.27, 25.1], [-3.0, 0.26, 23.78], [-1.41, 2.52, 23.74], [-0.59, 0.29, 22.24], [-2.21, 4.79, 22.44], [-1.4, 2.52, 20.99], [-3.05, 0.4, 21.07], [-3.8, 2.52, 33.21], [-5.4, 0.27, 33.24], [-4.61, 4.76, 32.07], [-6.19, 2.54, 32.07], [-5.4, 0.27, 30.63], [-3.81, 2.52, 30.63], [-6.2, 2.52, 29.25], [-4.6, 4.78, 29.25], [-3.81, 2.52, 27.87], [-5.4, 0.27, 27.87], [-4.6, 4.78, 26.5], [-6.2, 2.52, 26.5], [-5.4, 0.27, 25.1], [-3.8, 2.52, 25.14], [-6.2, 2.51, 23.77], [-4.59, 4.78, 23.78], [-3.82, 2.55, 22.42], [-5.38, 0.25, 22.42], [-4.62, 4.8, 21.03], [-6.18, 2.45, 21.04]], "relaxed_positions_A": [[-2.42, 1.55, 7.08], [-4.79, 3.38, 8.63], [-4.81, 6.72, 8.11], [-2.39, 5.01, 10.31], [-2.39, 1.44, 10.06], [-4.78, 0.04, 11.91], [-4.79, 3.39, 11.86], [-2.39, 1.69, 13.51], [-2.39, 5.07, 13.51], [-4.76, 3.48, 15.19], [-4.79, 0.09, 15.22], [-2.37, 5.17, 16.85], [-2.42, 1.57, 16.74], [-4.91, 6.69, 18.57], [-3.87, 2.62, 19.54], [-2.25, 5.05, 19.81], [-7.2, 1.55, 7.08], [-0.01, 3.38, 8.63], [-0.03, 6.72, 8.11], [-7.18, 5.01, 10.31], [-7.17, 1.44, 10.06], [-0.0, 0.04, 11.91], [-0.01, 3.39, 11.86], [-7.17, 1.69, 13.51], [-7.17, 5.07, 13.51], [-0.02, 3.44, 15.23], [-9.57, 0.06, 15.26], [-7.2, 5.08, 16.8], [-7.14, 1.67, 16.77], [-9.45, 0.15, 18.69], [-0.08, 3.33, 18.73], [-7.02, 4.58, 19.68], [-6.99, 4.77, 33.27], [-8.58, 2.52, 33.3], [-7.8, 0.25, 32.13], [-9.37, 4.79, 32.13], [-8.58, 2.52, 30.69], [-6.99, 4.77, 30.69], [-9.38, 4.77, 29.31], [-7.79, 0.27, 29.31], [-6.99, 4.77, 27.94], [-8.59, 2.52, 27.94], [-7.79, 0.27, 26.56], [-9.38, 4.77, 26.56], [-8.59, 2.52, 25.14], [-6.99, 4.77, 25.21], [-9.38, 4.78, 23.83], [-7.79, 0.26, 23.86], [-6.99, 4.78, 22.51], [-8.58, 2.49, 22.45], [-7.72, 0.26, 21.12], [-9.37, 4.76, 21.09], [-0.61, 0.27, 33.27], [-2.21, 4.77, 33.3], [-1.42, 2.5, 32.13], [-2.99, 0.28, 32.13], [-2.21, 4.77, 30.69], [-0.62, 0.27, 30.69], [-3.01, 0.27, 29.31], [-1.41, 2.52, 29.31], [-0.62, 0.27, 27.94], [-2.21, 4.77, 27.94], [-1.41, 2.52, 26.56], [-3.01, 0.27, 26.56], [-2.2, 4.77, 25.19], [-0.62, 0.27, 25.18], [-3.01, 0.27, 23.86], [-1.41, 2.52, 23.82], [-0.59, 0.29, 22.31], [-2.21, 4.79, 22.52], [-1.4, 2.52, 21.06], [-3.04, 0.38, 21.14], [-3.8, 2.52, 33.27], [-5.4, 0.26, 33.3], [-4.61, 4.76, 32.13], [-6.18, 2.53, 32.13], [-5.4, 0.27, 30.69], [-3.8, 2.52, 30.69], [-6.19, 2.52, 29.31], [-4.6, 4.77, 29.31], [-3.8, 2.52, 27.94], [-5.4, 0.27, 27.94], [-4.6, 4.77, 26.56], [-6.19, 2.52, 26.56], [-5.4, 0.27, 25.16], [-3.8, 2.52, 25.2], [-6.19, 2.52, 23.86], [-4.59, 4.77, 23.87], [-3.82, 2.55, 22.47], [-5.38, 0.26, 22.49], [-4.63, 4.8, 21.11], [-6.19, 2.45, 21.14]], "largest_force_eV_per_A": 0.027}, "notes_on_the_results": {"warnings": ["The joined cell has rearranged, moving an atom of Sn in LaSn₃ by 1.5 Å, and another search could end elsewhere."]}, "run_times": ["structure search with the learned potential PET-MAD and D3 (92 atoms): 211 s on 16 vCPUs (AMD EPYC).", "r²SCAN+rVV10 relaxation of a slab in our DFT code, 7 runs (32 to 92 atoms): 54 to 517 s each on 16 vCPUs (AMD EPYC, Intel Xeon).", "r²SCAN+rVV10 single point of a slab in our DFT code, 7 runs (32 to 92 atoms): 31 to 276 s each on 16 vCPUs (AMD EPYC, Intel Xeon)."]}